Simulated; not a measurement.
{"material": "amorphous Ta₂O₅ on 4H-SiC", "family": "amorphous insulators on GaN and silicon carbide", "design": {"channel": "4H-SiC", "host": "Ta", "guest": "Ta", "share": 0.1, "nitrogen": 0}, "what": "one cell of amorphous Ta₂O₅", "formula": "Ta28O70", "method": "Quenched from the melt with the learned potential PET-MAD, which also gave the vibrations, and relaxed with its cell in r²SCAN (our DFT code). The gap with vibrations is from one snapshot, so its difference from the gap at rest is noisy. A gap is at Γ. It passes over one filled level for every 20 anions, and up to as many empty ones that are spread over fewer than ten atoms. The optical permittivity is from r²SCAN in VASP.", "check_against_measurements": {"summary": "Barriers for holes were compared with 18 photoemission values from three groups, mostly of simple oxides on GaN. A change of insulator within one group's values was 0.63 eV off, against 1.03 eV for predicting no change, but among the metal oxides alone it was hardly better than predicting no change. Barriers for electrons failed the same check (1.6 eV off, no better than no change), and oxynitrides, the interface's own dipole and the other properties are unchecked.", "properties": {"barrier for holes": {"bar": "missed, with an error in a change of 0.63 eV, where 0.5 was allowed and predicting no change gives 1.03", "least_change_taken_as_resolved": "0.65 eV"}}, "failed": {"barrier for electrons": "an error in a change of 1.63 eV, against a bar of 0.50 and 1.60 for predicting no change"}}, "caveats": ["The hybrid's gaps of these glasses can miss those of real films by about 2 eV either way. Silica's is 9.9 eV against a measured 8.9 (Afanas'ev and Stesmans, 2000), and MgO's barriers on GaN are 2.3 eV for holes and 0.1 for electrons, against a measured 1.2 and 2.8 (Supardan and colleagues, 2019)."], "caution": "Some of these results are doubtful; see the notes after them.", "quench_ps": 13.8, "partly_crystallised": false, "density_g_cm3": 6.823, "optical_permittivity_zz": 3.771, "gap_ev": {"r2scan": 3.91, "hse06": 4.969, "dielectric_dependent_pbe0": 5.877, "dielectric_dependent_pbe0_with_vibrations": 5.686}, "cations": {"Ta": {"anions_around": 5.75, "median_bond_angstrom": 1.949}}, "largest_force_left_ev_angstrom": 0.044, "structure_from_learned_potential": {"lattice_angstrom": [[11.591, 0.0, 0.0], [0.0, 11.591, 0.0], [0.0, 0.0, 11.591]], "sites_fractional": [["O", 0.4092, 0.3768, 0.8622], ["O", 0.7216, 0.3135, 0.448], ["O", 0.1759, 0.3343, 0.8687], ["O", 0.7817, 0.8541, 0.3988], ["Ta", 0.2772, 0.4476, 0.8126], ["O", 0.8948, 0.659, 0.7369], ["O", 0.5177, 0.2783, 0.0408], ["Ta", 0.929, 0.9046, 0.4319], ["Ta", 0.8437, 0.3626, 0.5497], ["O", 0.1108, 0.4362, 0.2191], ["O", 0.6685, 0.549, 0.3489], ["Ta", 0.4155, 0.1493, 0.6125], ["O", 0.7484, 0.0788, 0.7642], ["O", 0.5518, 0.8484, 0.8834], ["O", 0.6121, 0.6348, 0.8288], ["Ta", 0.6286, 0.1986, 0.3779], ["O", 0.9736, 0.7405, 0.4351], ["O", 0.9916, 0.9516, 0.1493], ["Ta", 0.049, 0.3246, 0.314], ["O", 0.1244, 0.7013, 0.2504], ["O", 0.8777, 0.0868, 0.0282], ["O", 0.352, 0.2665, 0.5049], ["Ta", 0.379, 0.9292, 0.3221], ["O", 0.1328, 0.8487, 0.5557], ["Ta", 0.2101, 0.7142, 0.9212], ["Ta", 0.4646, 0.2137, 0.8983], ["O", 0.3446, 0.6035, 0.8646], ["O", 0.7312, 0.1902, 0.2365], ["Ta", 0.9976, 0.9864, 0.9784], ["O", 0.5307, 0.6602, 0.0585], ["O", 0.9407, 0.3841, 0.4225], ["O", 0.859, 0.218, 0.6148], ["O", 0.177, 0.3594, 0.4328], ["Ta", 0.4369, 0.7407, 0.5235], ["Ta", 0.1782, 0.169, 0.825], ["Ta", 0.6145, 0.978, 0.7948], ["O", 0.1086, 0.0934, 0.9718], ["O", 0.5514, 0.4653, 0.184], ["Ta", 0.4862, 0.703, 0.9175], ["O", 0.346, 0.0764, 0.3678], ["O", 0.3238, 0.1503, 0.9225], ["O", 0.0218, 0.1693, 0.7623], ["Ta", 0.857, 0.1021, 0.1943], ["Ta", 0.7536, 0.7207, 0.8062], ["Ta", 0.236, 0.8968, 0.6683], ["O", 0.3417, 0.7951, 0.9561], ["O", 0.1044, 0.8352, 0.009], ["O", 0.5662, 0.0844, 0.9109], ["O", 0.2744, 0.2011, 0.7033], ["O", 0.1024, 0.6229, 0.5694], ["O", 0.3737, 0.6453, 0.2127], ["O", 0.3785, 0.8105, 0.6616], ["O", 0.5024, 0.9444, 0.2221], ["O", 0.9221, 0.977, 0.5798], ["O", 0.501, 0.254, 0.2978], ["Ta", 0.8983, 0.0765, 0.7078], ["Ta", 0.2388, 0.5533, 0.1985], ["O", 0.7375, 0.4849, 0.5896], ["O", 0.9086, 0.0401, 0.3419], ["Ta", 0.4388, 0.3466, 0.1628], ["O", 0.9421, 0.9635, 0.8268], ["O", 0.3472, 0.4116, 0.3207], ["O", 0.5803, 0.6791, 0.5809], ["O", 0.9609, 0.4384, 0.6576], ["O", 0.3253, 0.4495, 0.1009], ["O", 0.3357, 0.6153, 0.5528], ["O", 0.8015, 0.7633, 0.9419], ["O", 0.3153, 0.0176, 0.5857], ["O", 0.2161, 0.5747, 0.3826], ["O", 0.482, 0.4444, 0.5124], ["O", 0.4833, 0.6343, 0.3929], ["O", 0.3142, 0.2353, 0.1878], ["O", 0.1369, 0.1831, 0.3286], ["O", 0.9537, 0.2392, 0.2126], ["O", 0.546, 0.1685, 0.5161], ["O", 0.1302, 0.5603, 0.8273], ["Ta", 0.5398, 0.6186, 0.236], ["Ta", 0.12, 0.8519, 0.1846], ["O", 0.1877, 0.0036, 0.7776], ["O", 0.4952, 0.222, 0.7364], ["O", 0.5006, 0.8664, 0.4258], ["O", 0.7511, 0.9638, 0.182], ["Ta", 0.2903, 0.2365, 0.3492], ["O", 0.7192, 0.8565, 0.7292], ["Ta", 0.0276, 0.5761, 0.6995], ["Ta", 0.6109, 0.5393, 0.4949], ["O", 0.267, 0.4359, 0.6536], ["Ta", 0.311, 0.4612, 0.487], ["O", 0.083, 0.8918, 0.3434], ["O", 0.183, 0.6197, 0.0569], ["O", 0.1674, 0.7754, 0.7774], ["O", 0.5137, 0.0081, 0.6821], ["Ta", 0.6563, 0.9023, 0.2905], ["O", 0.6553, 0.0397, 0.3829], ["O", 0.2684, 0.9082, 0.1953], ["O", 0.2971, 0.8019, 0.4113], ["Ta", 0.1372, 0.7235, 0.4318], ["O", 0.6378, 0.7475, 0.2368]]}, "structure_after_r2scan": {"lattice_angstrom": [[11.279, -0.335, -0.366], [-0.335, 11.787, -0.046], [-0.366, -0.046, 11.347]], "sites_fractional": [["O", 0.4308, 0.3858, 0.8515], ["O", 0.6933, 0.2905, 0.4521], ["O", 0.1977, 0.3173, 0.8704], ["O", 0.8009, 0.854, 0.4354], ["Ta", 0.2848, 0.4442, 0.8141], ["O", 0.8944, 0.6741, 0.7342], ["O", 0.524, 0.2895, 0.0417], ["Ta", 0.9625, 0.9027, 0.4301], ["Ta", 0.833, 0.363, 0.541], ["O", 0.0867, 0.4392, 0.1995], ["O", 0.6689, 0.5621, 0.3692], ["Ta", 0.3957, 0.1532, 0.6032], ["O", 0.743, 0.0843, 0.7325], ["O", 0.5672, 0.8677, 0.9012], ["O", 0.6437, 0.6616, 0.8576], ["Ta", 0.613, 0.1682, 0.3673], ["O", 0.9728, 0.7346, 0.3915], ["O", 0.0271, 0.9478, 0.1429], ["Ta", 0.0193, 0.332, 0.2959], ["O", 0.1399, 0.7015, 0.2322], ["O", 0.8647, 0.0474, 0.0302], ["O", 0.3426, 0.2667, 0.4933], ["Ta", 0.3832, 0.9609, 0.3826], ["O", 0.1013, 0.8441, 0.5481], ["Ta", 0.2151, 0.705, 0.9152], ["Ta", 0.4872, 0.2298, 0.8864], ["O", 0.3591, 0.6059, 0.8656], ["O", 0.7008, 0.1615, 0.2301], ["Ta", 0.9828, 0.9521, 0.9728], ["O", 0.5434, 0.6752, 0.0732], ["O", 0.9161, 0.3924, 0.4063], ["O", 0.8728, 0.2284, 0.6034], ["O", 0.1585, 0.3571, 0.4224], ["Ta", 0.4372, 0.7331, 0.5461], ["Ta", 0.1827, 0.1543, 0.8325], ["Ta", 0.6155, 0.9939, 0.7988], ["O", 0.1081, 0.0644, 0.9539], ["O", 0.5471, 0.4764, 0.19], ["Ta", 0.4995, 0.718, 0.928], ["O", 0.2918, 0.0848, 0.3463], ["O", 0.35, 0.1498, 0.9104], ["O", 0.0268, 0.1746, 0.7646], ["Ta", 0.8397, 0.0821, 0.193], ["Ta", 0.7779, 0.7503, 0.8161], ["Ta", 0.2311, 0.8846, 0.6591], ["O", 0.3516, 0.7947, 0.9582], ["O", 0.1219, 0.8225, 0.001], ["O", 0.6012, 0.1159, 0.9072], ["O", 0.2564, 0.1733, 0.6858], ["O", 0.0982, 0.6241, 0.5544], ["O", 0.372, 0.6426, 0.2121], ["O", 0.3761, 0.8047, 0.6823], ["O", 0.5198, 0.9999, 0.2926], ["O", 0.9554, 0.0023, 0.5649], ["O", 0.4843, 0.2545, 0.2949], ["Ta", 0.9015, 0.0834, 0.6899], ["Ta", 0.2352, 0.5426, 0.1892], ["O", 0.7244, 0.4667, 0.6021], ["O", 0.9305, 0.0262, 0.327], ["Ta", 0.438, 0.3494, 0.1609], ["O", 0.9372, 0.9705, 0.807], ["O", 0.3337, 0.416, 0.3107], ["O", 0.5839, 0.6716, 0.611], ["O", 0.953, 0.4584, 0.6473], ["O", 0.3203, 0.4492, 0.0883], ["O", 0.3321, 0.6052, 0.5675], ["O", 0.8645, 0.8107, 0.9477], ["O", 0.3095, 0.9936, 0.5535], ["O", 0.2119, 0.5693, 0.3746], ["O", 0.472, 0.4428, 0.5158], ["O", 0.4762, 0.6362, 0.4088], ["O", 0.2936, 0.2455, 0.1647], ["O", 0.1044, 0.1961, 0.2946], ["O", 0.9076, 0.2408, 0.2015], ["O", 0.4875, 0.101, 0.4751], ["O", 0.1376, 0.5474, 0.8193], ["Ta", 0.5381, 0.6265, 0.2519], ["Ta", 0.1561, 0.8546, 0.1785], ["O", 0.2005, 0.9866, 0.7693], ["O", 0.4988, 0.2361, 0.7125], ["O", 0.5179, 0.865, 0.4644], ["O", 0.7348, 0.9513, 0.2139], ["Ta", 0.2663, 0.2403, 0.3259], ["O", 0.714, 0.8659, 0.7331], ["Ta", 0.0304, 0.5944, 0.6939], ["Ta", 0.6057, 0.5415, 0.513], ["O", 0.2637, 0.4214, 0.6534], ["Ta", 0.3003, 0.4575, 0.4844], ["O", 0.1132, 0.8849, 0.3394], ["O", 0.1792, 0.6077, 0.0403], ["O", 0.1495, 0.7521, 0.7621], ["O", 0.4885, 0.0192, 0.703], ["Ta", 0.66, 0.9075, 0.3532], ["O", 0.7038, 0.0508, 0.4386], ["O", 0.3118, 0.9008, 0.2255], ["O", 0.3005, 0.8003, 0.441], ["Ta", 0.1358, 0.7157, 0.4138], ["O", 0.6217, 0.7663, 0.2723]]}, "notes_on_the_results": {"known_limit": "Against 12 measured cases on GaN and SiC, ten of this method's conduction edges were within about 0.8 eV, as often high as low. MgO's was about 3 eV too low, and that of an oxide of Al and Ti 1.5 eV too high. So a change in the barrier for electrons between insulators was no better than predicting none. "}, "run_times": ["r²SCAN and HSE06 on the channel's crystal in our DFT code (8 atoms): 8 s on 16 vCPUs (Intel Xeon).", "melt, quench and vibrations of the glass with PET-MAD, 6 runs (98 atoms): 900 to 1,981 s each on 4 vCPUs (AMD EPYC, Intel Xeon).", "r²SCAN relaxation of the glass in our DFT code, 6 runs (98 atoms): 135 to 507 s each on 16 vCPUs (AMD EPYC, Intel Xeon).", "levels of the glass in our DFT code, once with HSE06 and twice with dielectric-dependent PBE0, 6 runs (98 atoms): 205 to 414 s each on 16 vCPUs (AMD EPYC).", "melt and quench of the insulator on the channel with PET-MAD, 10 runs (271 atoms): 639 to 1,954 s each on 16 vCPUs (AMD EPYC, Intel Xeon).", "r²SCAN relaxation of the stack in our DFT code, 10 runs (367 atoms): 179 to 504 s each on 16 vCPUs (AMD EPYC, Intel Xeon)."]}